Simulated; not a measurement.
{"step": "IrH(PF3)2* → IrH(PF3)* + PF3*", "face": "IrAl(110)", "about": "Part of a network of reactions for the thermal atomic layer deposition of IrAl on itself. The slab was cut from the crystal at rev-vdW-DF2's lattice (a = 3.006 Å), and is 6.5 Å thick, with its lowest 50% of atoms held and Al and Ir outermost. In rev-vdW-DF2 it had the lowest surface energy, by only 1 to 3%, of 8 endings of 5 low-index faces that aren't polar, each in its smallest cell, at chemical potentials midway between those of the film's equilibria with its two neighbouring solids. In rev-vdW-DF2's tests of this slab with Cl, CO and an adatom, a finer k-mesh than the energies' moved an energy of adsorption by up to 0.04 eV (2.2%), a wider cell (where the site was the same) by 0.02 eV (1.0%), and more held layers by 0.08 eV (4.1%), where the percentages are of those energies' mean size.", "method": "Plane-wave PAW DFT in our DFT code. rev-vdW-DF2 made the structures and vibrations, from starts that learned potentials proposed, and r²SCAN+rVV10, optB88-vdW and RPBE are single points on those structures. optB88-vdW is close kin to rev-vdW-DF2, so their agreement shows little, and RPBE has no dispersion, so it binds large fragments too weakly. A star marks what is adsorbed. Each fragment is alone in its cell on a clean face, where a film that grows is crowded and rough. Energies are electronic, with no zero-point energy unless they say so. The slab is Al32Ir32, with its lowest 32 atoms held, in a cell of 1.02 nm² by 25 Å, with a dipole correction. Its k-mesh is 2×2 shifted for structures and 3×3 for energies, which are extrapolated from a Gaussian smearing of 0.2 eV. Each energy had a search for lower electronic states. rev-vdW-DF2's also tested for a magnet, and the other methods have spin only where it found one. Wavenumbers are with the slab held still, so by the reduced mass the stretch of a bond to one of its atoms is too low, by up to about half where that atom is much the lighter. Reactants and products are each at their lowest found, and apart, from runs that aren't among those timed here. Atoms count as bonded within 1.22 times the sum of their covalent radii plus 0.1 Å, and hollows of different stacking aren't told apart.", "search": "The learned potential PET-MAD began 18 scans and 40 guesses with the bonds half made, and refined the lowest, which it also tried at 24 other places. Another learned potential climbed from 32 copies of the lowest tops. DFT tried 1 of the lowest paths, and a lower one may exist. Moves between sites and conformers are taken to be faster than the step. One calculator jumped between all these structures, which is the likely cause of any warning on its trajectory's energy.", "known_errors": ["Against 15 barriers of small molecules on Ru, Rh, Ir and NiAl, derived from measurements (three are those of functionals that match molecular beams, one of them RPBE), the mean absolute error was 0.41 eV (46% of the mean size) in rev-vdW-DF2, 0.50 (55%) in r²SCAN+rVV10, 0.35 (39%) in optB88-vdW and 0.16 (18%) in RPBE. On average rev-vdW-DF2 put the 7 from the gas 0.56 eV (77%) too low, the 5 splittings on the surface 0.29 eV (31%) too low and the 3 recombinations 0.28 eV (22%) too high. In rev-vdW-DF2, 29 differences between them of over 0.2 eV (0.87 on average) were 58% off, and 86% had the right sign. So rev-vdW-DF2 missed our pass mark (0.2 eV and 25%, with differences under 50% off and 85% right in sign). RPBE met it. Trends between faces are barely tested. No measured case had a halogen, a precursor or a large ligand, or was on Mo or a silicide.", "In all 26 whole reactions that were checked against tabulated enthalpies (of metal halides, carbonyls and RuO₄), all four methods put the way from the gaseous precursor to the film too far uphill, by a mean 1.6 to 1.9 eV a molecule (47% to 57% of the mean size). Their spread doesn't show this error, and how it's shared among the steps is unknown.", "A random 162 steps were searched again on PET-MAD alone, about three times as hard and from another seed. In rev-vdW-DF2 its top was over 0.1 eV lower (about 14% of a typical barrier) in 24, and that much higher in 11. Only 10 of the lower ones were converged saddles that lead to the products, and those were at most 0.5 eV lower.", "As a test of the program alone, VASP made r²SCAN+rVV10 single points on the same structures for 1099 steps of smaller fragments without spin. Its barriers differed from our DFT code's by a mean 0.004 eV (0.6% of their mean size), and by at most 0.03."], "outcome": "On the lowest proposed path DFT couldn't converge this step's saddle, so the barrier is only an estimate, which may be too high or too low. The top is no stationary point: DFT relaxed it with its reacting coordinates held where PET-MAD's path was highest, and with springs on any other bond within the adsorbate that was about to part. Its distances from the slab were held too, as a first relaxation slid away from that point or was otherwise unsound. ", "reaction_energy_eV": {"rev-vdW-DF2": -0.42, "r²SCAN+rVV10": -0.54, "optB88-vdW": -0.41, "RPBE": -0.24, "range": "0.30 eV, 75% of their mean size (0.13 eV without RPBE)", "signs": "agree"}, "in_rev-vdW-DF2": {"apart": {"IrH(PF3)2*": "Ir to 1 Al and 2 Ir; H to 1 Ir", "IrH(PF3)*": "Ir to 2 Al and 2 Ir; H to 1 Ir", "PF3*": "P to 1 Ir"}, "at_the_top": {"bonds_to_the_slab_Å": {"Ir1–Al(s)": [2.33, 2.69], "Ir1–Ir(s)": [2.72], "P7–Ir(s)": [2.57], "H10–Ir(s)": [1.72]}, "own_bonds_Å": {"Ir1–P3": 2.18, "F2–P3": 1.57, "P3–F4": 1.57, "P3–F5": 1.58, "Ir1–P7": 2.41, "F6–P7": 1.62, "P7–F8": 1.63, "P7–F9": 1.6, "Ir1–H10": 1.84}, "bader_charge_e": -1.03, "bader_charges_e": {"Ir1": -0.82, "F2": -0.81, "P3": 2.45, "F4": -0.78, "F5": -0.8, "F6": -0.78, "P7": 2.25, "F8": -0.8, "F9": -0.81}, "work_function_eV": {"clean": 5.22, "with_it": 5.78}, "d_band_centre_of_the_bonded_atoms_when_clean_eV": -1.69, "largest_move_of_a_slab_atom_Å": 0.29, "wavenumbers_cm-1": "91i 20 23 27 38 64 77 89 124 150 167 191 206 225 255 291 352 364 391 484 504 507 662 711 764 818 830 856 1004 1503", "structure_Å": "Ir1 0.00 0.00 1.73; F2 2.78 -1.04 3.12; P3 1.21 -1.17 3.12; F4 0.99 -0.91 4.65; F5 1.11 -2.74 3.14; F6 -1.80 -0.45 3.89; P7 -2.12 -0.94 2.38; F8 -3.68 -0.65 2.71; F9 -2.03 -2.49 2.75; H10 -1.02 1.52 1.53; Al(s) -0.25 -1.23 -0.23; Al(s) 1.49 1.44 0.02; Ir(s) -1.19 1.52 -0.18; Ir(s) -2.84 -1.03 -0.08"}}, "run_times": ["a search for a fragment's poses with the learned potential PET-MAD (74 atoms): 441 s on 16 vCPUs (AMD EPYC).", "a search for a step's saddles with the learned potential PET-MAD (74 atoms): 572 s on 16 vCPUs (AMD EPYC).", "rev-vdW-DF2 search for a saddle and its ends in our DFT code, with the learned potential PET-MAD choosing the steps, 2 runs (74 atoms): 456 to 3,662 s each on 16 vCPUs (AMD EPYC, Intel Xeon).", "rev-vdW-DF2 relaxation of a slab in our DFT code (64 atoms): 18 s on 16 vCPUs (AMD EPYC).", "rev-vdW-DF2 single point on a slab in our DFT code, with a search for lower electronic states, 3 runs (64 to 74 atoms): 13 to 328 s each on 16 vCPUs (AMD EPYC).", "r²SCAN+rVV10 single point on a slab in our DFT code, with a search for lower electronic states, 2 runs (64 to 74 atoms): 79 to 132 s each on 16 vCPUs (AMD EPYC).", "optB88-vdW single point on a slab in our DFT code, with a search for lower electronic states, 2 runs (64 to 74 atoms): 30 to 38 s each on 16 vCPUs (AMD EPYC).", "RPBE single point on a slab in our DFT code, with a search for lower electronic states, 2 runs (64 to 74 atoms): 19 to 27 s each on 16 vCPUs (AMD EPYC).", "searches for saddles and their ends with a learned potential, and not DFT (74 atoms): 10 s on one shared H100.", "rev-vdW-DF2 relaxation of a held top in our DFT code, with the learned potential PET-MAD choosing the steps (74 atoms): 42 s on 16 vCPUs (AMD EPYC).", "rev-vdW-DF2 force constants of an adsorbate by finite differences in our DFT code, 2 runs (74 atoms): 302 to 631 s each on 16 vCPUs (AMD EPYC, Intel Xeon)."]}